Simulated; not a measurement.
{"formula": "C10H8Br2CuI2N2", "space_group": "C2/c", "property": "relaxed structure and formation energy", "method": {"name": "r²SCAN+rVV10", "program": "dft", "known_error": "On molecular and organic crystals with hydrogen in our tests, none with a Hubbard U, it put 14 formation energies 0.1 eV per atom below their measured enthalpies, and made volumes 5% too small, on average. Its competing phases and elements may have used any of our builds. Put on one zero, their energies agreed within 0.13 meV per atom in nine of ten, but about one magnetic run in fifty ended in another state."}, "notes": ["The values with spin–orbit coupling rest on a further run, with no atom moved and the spins started along c. All the others leave it out.", "The hull is built from a list of measured and predicted phases of these elements, in the same method. Most of those were relaxed by a learned potential and then loosely by DFT, which in a few left the potential's cell as it was.", "In our tests the cohesive energies of 22 transition metals missed by 0.4 eV per atom on average, and a compound carries its elements' errors in proportion.", "The formation energy leaves out zero-point energy, which matters with so much hydrogen.", "The cohesive energy is relative to free atoms, and not to free molecules.", "An organic compound can lie far above the hull and still keep, since its bonds change only over high barriers.", "The groups are judged by their atoms' distances, and leave out bonds to metals.", "A label such as H1 counts that element's sites, in the structure's order.", "Our list of phases has no other structure of this formula, so none was compared.", "r²SCAN binds monovalent Cu in halides too weakly against divalent Cu and the metal, by 0.3 to 0.5 eV for each Cu atom in our tests against measurement. So it makes the real CuCl, CuBr and CuI unstable, and halides with less Cu too stable.", "Without a U, the gap in r²SCAN+rVV10 of a compound with moments on an open d shell can be several times too narrow.", "r²SCAN+rVV10 can choose the wrong magnetic order, or give one to a crystal that really has none."], "values": {"formation_energy_eV_per_atom": -0.007, "energy_above_hull_meV_per_atom": 301, "cohesive_energy_eV_per_atom": 4.62, "band_gap_eV": 1.21, "gap_is_direct": false, "least_direct_gap_eV": 1.23, "density_g_per_cm3": 2.89, "volume_Å3_per_atom": 14.57, "magnetic_order": "antiferromagnetic", "kind_of_order_is_decided_in_this_method": true, "net_moment_μB_per_formula_unit": 0.0, "formation_energy_with_spin_orbit_eV_per_atom": -0.005, "band_gap_with_spin_orbit_eV": 1.19, "covalent_groups_of_non_metals_per_formula_unit": {"C5H4IN": 2}, "dimensions_of_bonding": 0, "is_polar": false, "nearest_neighbours_Å": {"H–C": 1.08, "N–C": 1.33, "N–Cu": 1.95, "C–I": 2.11, "Cu–Br": 2.42}, "neighbours": {"N": "2 C at 1.33 and 1.34 Å (119° apart) and 1 Cu at 1.95 Å", "H1, H2, H3 and H4": "1 C at 1.08 Å", "Cu": "2 N at 1.95 Å (180° apart) and 2 Br at 2.42 Å [CuN₂Br₂ square]", "C1, C2 and C3": "1 H at 1.08 Å and 2 C at 1.38 to 1.39 Å (C–C–C 118 to 119°)", "C4": "1 N at 1.33 Å, 1 C at 1.39 Å (N–C–C 122°) and 1 I at 2.11 Å", "C5": "1 H at 1.08 Å, 1 N at 1.34 Å and 1 C at 1.38 Å (N–C–C 122°)", "I": "1 C at 2.11 Å", "Br": "1 Cu at 2.42 Å"}, "lowest_mixture_of_other_formulas": [{"formula": "NH4Br", "space_group": "P-43m", "share_of_atoms": 0.48, "formation_energy_eV_per_atom": -0.6, "structure_is_from": "the Materials Project"}, {"formula": "C", "share_of_atoms": 0.4}, {"formula": "Cu3I4", "space_group": "P-43m", "share_of_atoms": 0.093, "formation_energy_eV_per_atom": -0.217, "structure_is_from": "OQMD"}, {"formula": "I2", "share_of_atoms": 0.027}], "energy_above_that_mixture_meV_per_atom": 301}, "structure": {"cell": {"a": 15.289, "b": 7.921, "c": 12.736, "beta": 109.16}, "sites": [["N", "8f", 0.1741, 0.0685, 0.0278], ["H", "8f", 0.0404, 0.3092, 0.5884], ["H", "8f", 0.052, 0.0428, 0.6928], ["H", "8f", 0.116, 0.3287, 0.4405], ["H", "8f", 0.2021, 0.0765, 0.4081], ["Cu", "4c", 0.25, 0.25, 0], ["C", "8f", 0.0784, 0.2037, 0.5706], ["C", "8f", 0.0842, 0.0543, 0.6292], ["C", "8f", 0.1201, 0.2145, 0.4889], ["C", "8f", 0.1328, 0.0797, 0.1049], ["C", "8f", 0.1675, 0.0756, 0.4701], ["I", "8f", 0.1409, 0.3109, 0.1896], ["Br", "8f", 0.1181, 0.354, 0.8499]], "relaxed_in": "r²SCAN+rVV10", "before_relaxation": {"source": "a measured one from the Crystallography Open Database", "space_group": "C2/c", "cell": {"a": 15.56, "b": 7.963, "c": 12.949, "beta": 108.16}, "sites": [["N", "8f", 0.1739, 0.0694, 0.0299], ["H", "8f", 0.048, 0.2919, 0.5878], ["H", "8f", 0.0568, 0.0434, 0.6834], ["H", "8f", 0.1143, 0.3081, 0.4509], ["H", "8f", 0.1923, 0.0824, 0.4187], ["Cu", "4c", 0.25, 0.25, 0], ["C", "8f", 0.0789, 0.2001, 0.5723], ["C", "8f", 0.0848, 0.0535, 0.6299], ["C", "8f", 0.1188, 0.2106, 0.4918], ["C", "8f", 0.1332, 0.0791, 0.1066], ["C", "8f", 0.1653, 0.075, 0.4732], ["I", "8f", 0.1426, 0.3073, 0.1901], ["Br", "8f", 0.1224, 0.3545, 0.8568]]}}, "measured": ["Measured at an unlisted temperature: a = 15.560 Å, b = 7.963 Å, c = 12.949 Å and β = 108.16° (Awwadi et al., Dalton transactions, 2021; COD 7706719). The relaxed volume is 4.4% smaller. In the measured cell, the relaxed fractional coordinates put every atom but H within 0.10 Å of its measured place, and every H within 0.24 Å. A measured place of H is often rough, above all where it was found with X-rays, which hardly see H and put it too near the atom that it is bonded to."], "notes_on_the_results": {"notes": ["DFT reaches this structure both by itself and after a learned potential has taken the relaxation's first steps. No distortion of lower symmetry was looked for, except any that an order of spins or orbitals brings, so the crystal may be unstable against one.", "The strongest bonds, judged by their lengths, form separate CuC₁₀N₂H₈I₂Br₂ groups, and the shortest contact between those is H–H at 2.48 Å. Between atoms other than H it is C–C at 3.41 Å.", "The formation energy is relative to N₂ molecules, H₂ molecules, fcc Cu, graphite, solid I₂ and solid Br₂.", "The band gap is indirect, from the zone-boundary point k = (1, 0, −0.5) to the zone-boundary point k = (0.5, 0.5, 0). The least direct gap lies at the zone-boundary point k = (0.5, 0.5, 0). Here k is in the reciprocal axes of the conventional cell."]}, "run_times": {"relaxation_and_ground_state": ["The learned potential PET-MAD, first guess at the structure, which DFT may not use (50 atoms): 23 s on 4 vCPUs (AMD EPYC).", "r²SCAN+rVV10 single point, 14 runs: from 16 s (50 atoms, 24 k-points, light settings) to 2.5 min (50 atoms, 120 k-points, spin-polarised) on 16 vCPUs, summing to 11 min.", "r²SCAN+rVV10 relaxation, 4 runs (50 atoms, spin-polarised): from 53 s (15 k-points, 8 steps) to 3.1 min (64 k-points, 6 steps) on 16 vCPUs (Intel Xeon), summing to 7.4 min.", "r²SCAN+rVV10 single point with band energies, 5 runs (50 atoms, spin-polarised): from 50 s (15 k-points, bands at 16 k-points) to 2.7 min (64 k-points, bands at 75 k-points) on 16 vCPUs (Intel Xeon), summing to 10 min.", "r²SCAN+rVV10+SOC single point with band energies (50 atoms, 15 k-points, bands at 16 k-points): 57 s on 16 vCPUs (Intel Xeon).", "Together these used 8.0 vCPU-hours."]}}